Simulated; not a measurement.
{"material": "SrZrO₃/PbZr₀.₂₅Hf₀.₇₅O₃ on PbZr₀.₂₅Hf₀.₇₅O₃(001)", "family": "junctions of perovskite oxides", "design": {"substrate": "PbZr0.25Hf0.75O3", "face": "001", "first": "SrZrO3", "second": "PbZr0.25Hf0.75O3"}, "junction": "SrZrO₃/PbZr₀.₂₅Hf₀.₇₅O₃ on PbZr₀.₂₅Hf₀.₇₅O₃(001)", "structure": "perovskite", "substrate": "PbZr₀.₂₅Hf₀.₇₅O₃", "face": "(001)", "method": {"program": "dft", "version": "0.2.0 for most permittivities and relaxations of superlattices", "settings": "PAW at 520 eV. Each layer is relaxed in r²SCAN as a strained bulk crystal. Its band edges are those of a dielectric-dependent hybrid, which is PBE0 with its share of exact exchange set once to the inverse of the layer's electronic permittivity in r²SCAN. r²SCAN adds the shifts from a finer k-mesh and from spin–orbit coupling. The potentials at the atoms of an r²SCAN superlattice line up the two layers, whose middles are held while the interfaces relax, and the barriers are the mean of its two interfaces'."}, "check_against_measurements": {"summary": "The barrier for holes was compared with five measured junctions (Schafranek et al., 2011; Treske et al., 2015; Baniecki et al., 2017; Kim et al., 2019; Hoffmann et al., 2026), which are too few for a verdict. Two of the five are photoemission values that their authors think 0.3 and 0.4 eV too small, and two more junctions were left out since laboratories disagree. Its mean error was 0.58 eV in a value, more than the measured values' mean size of 0.34 eV, and 0.43 eV in a change between two junctions, which beats predicting no change (0.73 eV) only through one of the five. Two barriers calculated as 1.1 eV were measured as 0.16 and 0.30 eV, and one calculated as −0.54 eV as 0.15 eV. HSE06, which hadn't been chosen beforehand, did better on the same five, with 0.37 eV in a value and 0.16 eV in a change. The barrier for electrons did worse than predicting no change, with a mean error of 1.2 eV on six junctions, whose values were derived from valence offsets and gaps, or from tunnelling fits that their authors call underestimates (Kim et al., 2017 and 2019; Cho et al., 2021). Alloys and the gaps are unchecked.", "properties": {"barrier for holes": {"bar": "missed, with too few cases, an error in a change of 0.43 eV, against a bar of 0.35 and 0.73 for predicting no change, and an error in a value of 0.58 eV, against a bar of 0.17", "least_change_taken_as_resolved": "0.75 eV"}}, "failed": {"barrier for electrons": "an error in a change of 0.83 eV, against a bar of 0.13 and 0.27 for predicting no change"}}, "warnings": "An alloy is one small ordered cell, the interfaces are undoped, and the atoms don't vibrate. Whether a layer could be grown, or would relax its strain, separate or take another structure, is untested. Each bulk layer keeps a centre of inversion, so a ferroelectric is calculated unpolarised. The superlattice's free planes can polarise. In five junctions with a titanate, barring their moves in the plane changed the r²SCAN line-up by up to 0.05 eV. Relaxed in the DFT code's r²SCAN, eleven alloys' lattice constants lay from 0.1% below to 0.8% above the interpolated ones, so an alloy's strains can be out by that much. Two B cations in equal amounts are in rock-salt order, whose gap may be far from a random alloy's. The layers share an AO plane at one interface and a BO₂ plane at the other, and the barriers are the mean of the two. Those planes leave no charge even where the cations' valences differ, so any electron gas is left out.", "definitions": "The barrier for electrons is the second layer's conduction edge less the first's, and that for holes is the first's valence edge less the second's. Of the four methods, the last is the result, and the only one that the check against measurements speaks of. The substrate only sets the lattice in the plane. Strain is positive under tension, against a lattice that in an alloy is interpolated linearly between calculated ones.", "barriers_from_the_first_layer_into_the_second_eV": {"r²SCAN": {"electrons": -0.455, "holes": -0.685}, "HSE06": {"electrons": -0.608, "holes": -0.977}, "dielectric-dependent hybrid": {"electrons": -0.794, "holes": -1.28}, "that hybrid with spin–orbit coupling": {"electrons": -1.153, "holes": -1.272}}, "calculated_alignment": "straddling (type I)", "layers": [{"material": "SrZrO₃", "is_an_ordered_model_of_an_alloy": false, "strains_along_the_cell_vectors_in_the_plane_percent": [0.17, 0.17], "principal_strains_in_the_plane_percent": [0.17, 0.17], "strain_along_the_growth_percent": -0.22, "mean_bonds_A": {"Zr–O": 2.102}, "mean_B_O_B_angles_degrees": {"in the plane": 156.4, "across the plane": 155.3}, "electronic_permittivity_r2scan": 4.25, "share_of_exact_exchange": 0.236, "orbitals_of_the_edges_r2scan": {"valence": {"O 2p": 0.98, "Sr 5s": 0.009}, "conduction": {"O 2p": 0.023, "Zr 4d": 0.976}}, "gap_eV": {"r²SCAN": 4.281, "HSE06": 5.3, "dielectric-dependent hybrid": 5.93, "that hybrid with spin–orbit coupling": 5.923}, "structure_before_relaxing_A": {"symbols": ["O", "O", "O", "O", "O", "O", "O", "O", "O", "O", "O", "O", "Zr", "Zr", "Zr", "Zr", "Sr", "Sr", "Sr", "Sr"], "cell": [[5.822, 0.0, 0.0], [0.0, 5.822, 0.0], [0.0, 0.0, 8.211526]], "positions": [[1.30995, 1.60105, -0.205273], [4.22095, 1.30995, 0.205273], [1.60105, 4.51205, -0.205273], [4.51205, 4.22095, 0.205273], [0.291121, 0.0, 2.052881], [2.619879, 2.911, 2.052881], [1.30995, 1.60105, 4.311036], [4.22095, 1.30995, 3.900489], [1.60105, 4.51205, 4.311036], [4.51205, 4.22095, 3.900489], [-0.291121, 0.0, 6.158644], [3.202121, 2.911, 6.158644], [0.0, 0.0, 0.0], [2.911, 2.911, 0.0], [0.0, 0.0, 4.105763], [2.911, 2.911, 4.105763], [2.911, 0.0, 2.052881], [0.0, 2.911, 2.052881], [2.911, 0.0, 6.158644], [0.0, 2.911, 6.158644]]}, "structure_after_relaxing_A": {"symbols": ["O", "O", "O", "O", "O", "O", "O", "O", "O", "O", "O", "O", "Zr", "Zr", "Zr", "Zr", "Sr", "Sr", "Sr", "Sr"], "cell": [[5.822, 0.0, 0.0], [0.0, 5.822, 0.0], [0.0, 0.0, 8.202178]], "positions": [[1.256368, 1.655778, 7.878441], [4.167368, 1.255222, 0.323737], [1.654632, 4.566778, 7.878441], [4.565632, 4.166222, 0.323737], [0.436569, 0.105088, 2.050544], [2.474431, 3.016088, 2.050544], [1.256368, 1.655778, 4.424826], [4.167368, 1.255222, 3.777352], [1.654632, 4.566778, 4.424826], [4.565632, 4.166222, 3.777352], [5.385431, -0.105088, 6.151633], [3.347569, 2.805912, 6.151633], [0.0, 0.0, -0.0], [2.911, 2.911, -0.0], [0.0, 0.0, 4.101089], [2.911, 2.911, 4.101089], [2.947268, -0.168048, 2.050544], [-0.036268, 2.742952, 2.050544], [2.874732, 0.168048, 6.151633], [0.036268, 3.079048, 6.151633]]}}, {"material": "PbZr₀.₂₅Hf₀.₇₅O₃", "is_an_ordered_model_of_an_alloy": true, "strains_along_the_cell_vectors_in_the_plane_percent": [0.0, 0.0], "principal_strains_in_the_plane_percent": [0.0, 0.0], "strain_along_the_growth_percent": -0.07, "mean_bonds_A": {"Zr–O": 2.104, "Hf–O": 2.09}, "mean_B_O_B_angles_degrees": {"in the plane": 158.8, "across the plane": 158.7}, "electronic_permittivity_r2scan": 5.81, "share_of_exact_exchange": 0.172, "orbitals_of_the_edges_r2scan": {"valence": {"O 2p": 0.765, "Pb 6s": 0.226}, "conduction": {"O 2s": 0.148, "O 2p": 0.065, "Zr 4d": 0.028, "Hf 5s": 0.007, "Hf 6s": 0.006, "Hf 5d": 0.062, "Pb 6p": 0.677}}, "gap_eV": {"r²SCAN": 3.141, "HSE06": 3.716, "dielectric-dependent hybrid": 3.856, "that hybrid with spin–orbit coupling": 3.499}, "structure_before_relaxing_A": {"symbols": ["O", "O", "O", "O", "O", "O", "O", "O", "O", "O", "O", "O", "Zr", "Hf", "Hf", "Hf", "Pb", "Pb", "Pb", "Pb"], "cell": [[5.822, 0.0, 0.0], [0.0, 5.822, 0.0], [0.0, 0.0, 8.233]], "positions": [[1.30995, 1.60105, -0.205839], [4.22095, 1.30995, 0.205839], [1.60105, 4.51205, -0.205839], [4.51205, 4.22095, 0.205839], [0.291081, 0.0, 2.05825], [2.619919, 2.911, 2.05825], [1.30995, 1.60105, 4.322339], [4.22095, 1.30995, 3.910661], [1.60105, 4.51205, 4.322339], [4.51205, 4.22095, 3.910661], [-0.291081, 0.0, 6.17475], [3.202081, 2.911, 6.17475], [0.0, 0.0, 0.0], [2.911, 2.911, 0.0], [0.0, 0.0, 4.1165], [2.911, 2.911, 4.1165], [2.911, 0.0, 2.05825], [0.0, 2.911, 2.05825], [2.911, 0.0, 6.17475], [0.0, 2.911, 6.17475]]}, "structure_after_relaxing_A": {"symbols": ["O", "O", "O", "O", "O", "O", "O", "O", "O", "O", "O", "O", "Zr", "Hf", "Hf", "Hf", "Pb", "Pb", "Pb", "Pb"], "cell": [[5.822, 0.0, 0.0], [-0.0, 5.822, 0.0], [-0.00144, -0.004719, 8.226896]], "positions": [[1.266545, 1.648839, 7.935858], [4.165332, 1.267692, 0.288753], [1.655228, 4.549589, 7.938144], [4.554014, 4.168443, 0.291039], [0.386754, 0.03505, 2.064851], [2.529366, 2.948839, 2.05717], [1.291681, 1.614838, 4.40377], [4.203784, 1.293047, 3.822473], [1.616775, 4.524234, 4.404423], [4.528879, 4.202443, 3.823126], [5.433806, -0.039769, 6.162045], [3.291194, 2.868442, 6.169726], [-0.0, -0.0, -0.0], [2.911, 2.911, -0.0], [-0.00072, -0.002359, 4.113448], [2.91028, 2.908641, 4.113448], [2.947306, -0.066385, 2.061333], [-0.039514, 2.848901, 2.06409], [2.873253, 0.061666, 6.165563], [0.038074, 2.968381, 6.162806]]}}], "superlattice": {"thicknesses_A": {"PbZr₀.₂₅Hf₀.₇₅O₃": 22.6, "SrZrO₃": 26.7}, "atoms_held": [1, 3, 6, 8, 11, 14, 17, 20, 23, 26, 29, 31, 34, 36, 39, 42, 45, 48, 51, 53, 56, 59, 63, 66, 70, 73, 76, 79, 82, 85, 89, 92, 95, 98, 102, 105, 108, 111, 115, 118], "structure_before_relaxing_A": {"symbols": ["O", "O", "O", "O", "O", "O", "O", "O", "O", "O", "O", "O", "O", "O", "O", "O", "O", "O", "O", "O", "O", "O", "O", "O", "O", "O", "O", "O", "O", "O", "O", "O", "O", "Zr", "Zr", "Zr", "Hf", "Hf", "Hf", "Hf", "Hf", "Hf", "Hf", "Hf", "Pb", "Pb", "Pb", "Pb", "Pb", "Pb", "Pb", "Pb", "Pb", "Pb", "Pb", "O", "O", "O", "O", "O", "O", "O", "O", "O", "O", "O", "O", "O", "O", "O", "O", "O", "O", "O", "O", "O", "O", "O", "O", "O", "O", "O", "O", "O", "O", "O", "O", "O", "O", "O", "O", "O", "O", "O", "Zr", "Zr", "Zr", "Zr", "Zr", "Zr", "Zr", "Zr", "Zr", "Zr", "Zr", "Zr", "Zr", "Sr", "Sr", "Sr", "Sr", "Sr", "Sr", "Sr", "Sr", "Sr", "Sr", "Sr", "Sr", "Sr"], "cell": [[5.822, 0.0, 0.0], [-0.0, 5.822, 0.0], [-0.00396, -0.012977, 49.281042]], "positions": [[1.264025, 1.640581, 48.990004], [1.266545, 1.648839, 7.935858], [1.265105, 1.64412, 16.162754], [4.163892, 1.262973, 8.515649], [4.162452, 1.258254, 16.742545], [1.652708, 4.541331, 48.99229], [1.655228, 4.549589, 7.938144], [1.653788, 4.54487, 16.16504], [4.552574, 4.163724, 8.517935], [4.551134, 4.159005, 16.744831], [0.386754, 0.03505, 2.064851], [0.385314, 0.030331, 10.291747], [0.383874, 0.025612, 18.518643], [2.529366, 2.948839, 2.05717], [2.527926, 2.94412, 10.284066], [2.526486, 2.939401, 18.510962], [1.291681, 1.614838, 4.40377], [1.290241, 1.610119, 12.630666], [1.288801, 1.6054, 20.857562], [4.203784, 1.293047, 3.822473], [4.202344, 1.288328, 12.049369], [4.200904, 1.283609, 20.276265], [1.616775, 4.524234, 4.404423], [1.615335, 4.519515, 12.631319], [1.613895, 4.514796, 20.858215], [4.528879, 4.202443, 3.823126], [4.527439, 4.197724, 12.050022], [4.525999, 4.193005, 20.276918], [5.433806, 5.782231, 6.162045], [5.432366, 5.777512, 14.388941], [3.291194, 2.868442, 6.169726], [3.289754, 2.863723, 14.396622], [3.288314, 2.859004, 22.623518], [0.0, -0.0, -0.0], [5.82056, 5.817281, 8.226896], [5.81912, 5.812562, 16.453792], [2.90956, 2.906281, 8.226896], [2.90812, 2.901562, 16.453792], [5.82128, 5.819641, 4.113448], [5.81984, 5.814922, 12.340344], [5.8184, 5.810203, 20.56724], [2.91028, 2.908641, 4.113448], [2.90884, 2.903922, 12.340344], [2.9074, 2.899203, 20.56724], [2.947306, 5.755615, 2.061333], [2.945866, 5.750896, 10.288229], [2.944426, 5.746177, 18.515125], [5.782486, 2.848901, 2.06409], [5.781046, 2.844182, 10.290986], [5.779606, 2.839463, 18.517882], [2.873253, 0.061666, 6.165563], [2.871813, 0.056947, 14.392459], [0.038074, 2.968381, 6.162806], [0.036634, 2.963662, 14.389702], [0.035194, 2.958943, 22.616598], [1.252408, 1.642801, 24.350772], [1.252408, 1.642801, 32.55295], [1.252408, 1.642801, 40.755128], [4.163408, 1.242245, 24.998246], [4.163408, 1.242245, 33.200424], [4.163408, 1.242245, 41.402602], [4.167368, 1.255222, 0.323737], [1.650672, 4.553801, 24.350772], [1.650672, 4.553801, 32.55295], [1.650672, 4.553801, 40.755128], [4.561672, 4.153245, 24.998246], [4.561672, 4.153245, 33.200424], [4.561672, 4.153245, 41.402602], [4.565632, 4.166222, 0.323737], [0.432609, 0.092111, 26.725053], [0.432609, 0.092111, 34.927231], [0.432609, 0.092111, 43.129409], [2.470471, 3.003111, 26.725053], [2.470471, 3.003111, 34.927231], [2.470471, 3.003111, 43.129409], [1.252408, 1.642801, 29.099335], [1.252408, 1.642801, 37.301513], [1.252408, 1.642801, 45.503691], [4.163408, 1.242245, 28.451861], [4.163408, 1.242245, 36.654039], [4.163408, 1.242245, 44.856217], [1.650672, 4.553801, 29.099335], [1.650672, 4.553801, 37.301513], [1.650672, 4.553801, 45.503691], [4.561672, 4.153245, 28.451861], [4.561672, 4.153245, 36.654039], [4.561672, 4.153245, 44.856217], [5.381471, 5.703935, 22.623964], [5.381471, 5.703935, 30.826142], [5.381471, 5.703935, 39.02832], [5.381471, 5.703935, 47.230498], [3.343609, 2.792935, 30.826142], [3.343609, 2.792935, 39.02832], [3.343609, 2.792935, 47.230498], [5.81804, 5.809023, 24.674509], [5.81804, 5.809023, 32.876687], [5.81804, 5.809023, 41.078865], [2.90704, 2.898023, 24.674509], [2.90704, 2.898023, 32.876687], [2.90704, 2.898023, 41.078865], [2.911, 2.911, 0.0], [5.81804, 5.809023, 28.775598], [5.81804, 5.809023, 36.977776], [5.81804, 5.809023, 45.179954], [2.90704, 2.898023, 28.775598], [2.90704, 2.898023, 36.977776], [2.90704, 2.898023, 45.179954], [2.943308, 5.640975, 26.725053], [2.943308, 5.640975, 34.927231], [2.943308, 5.640975, 43.129409], [5.781772, 2.729975, 26.725053], [5.781772, 2.729975, 34.927231], [5.781772, 2.729975, 43.129409], [2.870772, 0.155071, 22.623964], [2.870772, 0.155071, 30.826142], [2.870772, 0.155071, 39.02832], [2.870772, 0.155071, 47.230498], [0.032308, 3.066071, 30.826142], [0.032308, 3.066071, 39.02832], [0.032308, 3.066071, 47.230498]]}, "structure_after_relaxing_A": {"symbols": ["O", "O", "O", "O", "O", "O", "O", "O", "O", "O", "O", "O", "O", "O", "O", "O", "O", "O", "O", "O", "O", "O", "O", "O", "O", "O", "O", "O", "O", "O", "O", "O", "O", "Zr", "Zr", "Zr", "Hf", "Hf", "Hf", "Hf", "Hf", "Hf", "Hf", "Hf", "Pb", "Pb", "Pb", "Pb", "Pb", "Pb", "Pb", "Pb", "Pb", "Pb", "Pb", "O", "O", "O", "O", "O", "O", "O", "O", "O", "O", "O", "O", "O", "O", "O", "O", "O", "O", "O", "O", "O", "O", "O", "O", "O", "O", "O", "O", "O", "O", "O", "O", "O", "O", "O", "O", "O", "O", "O", "Zr", "Zr", "Zr", "Zr", "Zr", "Zr", "Zr", "Zr", "Zr", "Zr", "Zr", "Zr", "Zr", "Sr", "Sr", "Sr", "Sr", "Sr", "Sr", "Sr", "Sr", "Sr", "Sr", "Sr", "Sr", "Sr"], "cell": [[5.822, 0.0, 0.0], [0.0, 5.822, 0.0], [-0.00396, -0.012977, 49.281042]], "positions": [[1.290083, 1.593077, 48.906381], [1.266545, 1.648839, 7.935858], [1.256894, 1.651814, 16.158843], [4.163892, 1.262973, 8.515649], [4.168288, 1.267504, 16.732081], [1.611907, 4.504286, 48.905866], [1.655228, 4.549589, 7.938144], [1.643581, 4.539802, 16.174046], [4.552574, 4.163724, 8.517935], [4.545795, 4.167212, 16.735099], [0.286294, -0.160265, 2.057579], [0.385314, 0.030331, 10.291747], [0.352297, 0.148545, 18.52333], [2.624974, 2.75138, 2.060451], [2.527926, 2.94412, 10.284066], [2.516057, 2.812675, 18.507731], [1.365113, 1.533001, 4.409139], [1.290241, 1.610119, 12.630666], [1.312141, 1.589767, 20.877881], [4.212315, 1.283358, 3.875703], [4.202344, 1.288328, 12.049369], [4.197333, 1.2889, 20.292464], [1.547372, 4.444437, 4.409367], [1.615335, 4.519515, 12.631319], [1.625369, 4.533729, 20.851002], [4.523245, 4.191957, 3.874062], [4.527439, 4.197724, 12.050022], [4.497597, 4.229441, 20.317113], [5.43235, 5.709034, 6.165076], [5.432366, 5.777512, 14.388941], [3.296378, 2.807272, 6.175858], [3.289754, 2.863723, 14.396622], [3.260908, 2.782681, 22.608674], [0.009073, 0.055867, -0.037035], [5.82056, 5.817281, 8.226896], [5.820276, 5.793966, 16.448628], [2.90956, 2.906281, 8.226896], [2.915502, 2.920852, 16.451957], [5.827927, 5.86464, 4.124764], [5.81984, 5.814922, 12.340344], [5.829337, 5.767612, 20.576323], [2.90658, 2.953301, 4.131512], [2.90884, 2.903922, 12.340344], [2.909761, 2.938493, 20.56436], [2.97427, 6.0827, 2.066556], [2.945866, 5.750896, 10.288229], [2.974408, 5.892464, 18.536916], [5.756665, 3.169008, 2.065731], [5.781046, 2.844182, 10.290986], [5.824393, 2.716945, 18.506109], [2.880721, 0.164494, 6.165386], [2.871813, 0.056947, 14.392459], [0.028164, 3.077564, 6.159749], [0.036634, 2.963662, 14.389702], [0.039908, 2.738171, 22.614479], [1.254142, 1.661735, 24.40686], [1.252408, 1.642801, 32.55295], [1.253168, 1.643511, 40.750658], [4.184298, 1.269432, 25.000383], [4.163408, 1.242245, 33.200424], [4.164319, 1.245101, 41.398823], [4.119928, 1.192847, 0.196454], [1.715515, 4.62025, 24.408694], [1.650672, 4.553801, 32.55295], [1.649575, 4.554586, 40.750563], [4.550818, 4.185329, 25.026581], [4.561672, 4.153245, 33.200424], [4.560353, 4.156139, 41.398812], [4.612086, 4.103391, 0.196179], [0.42742, 0.103251, 26.72444], [0.432609, 0.092111, 34.927231], [0.4341, 0.095434, 43.120571], [2.474432, 2.998112, 26.727884], [2.470471, 3.003111, 34.927231], [2.468109, 3.006535, 43.120405], [1.253974, 1.641891, 29.098545], [1.252408, 1.642801, 37.301513], [1.247874, 1.651606, 45.486031], [4.165564, 1.241577, 28.458105], [4.163408, 1.242245, 36.654039], [4.160342, 1.244531, 44.848331], [1.65378, 4.555346, 29.099554], [1.650672, 4.553801, 37.301513], [1.65382, 4.562663, 45.485997], [4.567656, 4.149107, 28.452962], [4.561672, 4.153245, 36.654039], [4.563537, 4.155534, 44.848254], [5.428941, 5.955734, 22.614796], [5.382014, 5.703643, 30.826722], [5.381471, 5.703935, 39.02832], [5.389045, 5.702467, 47.214578], [3.343804, 2.79362, 30.827502], [3.343609, 2.792935, 39.02832], [3.334322, 2.791905, 47.214708], [5.830327, 5.75956, 24.684056], [5.81804, 5.809023, 32.876687], [5.817586, 5.810931, 41.073321], [2.919281, 2.902134, 24.683728], [2.90704, 2.898023, 32.876687], [2.907101, 2.899964, 41.073397], [2.900639, 2.967096, -0.035732], [5.817824, 5.804998, 28.778415], [5.81804, 5.809023, 36.977776], [5.820622, 5.815944, 45.164619], [2.909241, 2.899165, 28.776247], [2.90704, 2.898023, 36.977776], [2.903252, 2.905003, 45.164966], [2.941915, 5.650722, 26.718751], [2.943308, 5.640975, 34.927231], [2.942372, 5.644777, 43.121781], [5.785061, 2.704961, 26.726258], [5.781772, 2.729975, 34.927231], [5.781866, 2.733716, 43.1219], [2.891402, 0.132521, 22.600136], [2.871211, 0.156458, 30.8255], [2.870772, 0.155071, 39.02832], [2.878891, 0.175946, 47.21537], [0.03235, 3.063604, 30.824936], [0.032308, 3.066071, 39.02832], [0.022919, 3.086806, 47.215328]]}}, "run_times": ["r²SCAN relaxation of a strained layer in the DFT code, 4 runs (20 atoms): 37 to 144 s each on 16 vCPUs (AMD EPYC, Intel Xeon).", "r²SCAN bands and permittivity of a strained layer in the DFT code, 2 runs (20 atoms): 109 to 363 s each on 16 vCPUs (Intel Xeon).", "r²SCAN, HSE06, dielectric-dependent hybrid and spin–orbit levels of a strained layer in the DFT code, 2 runs (20 atoms): 187 to 220 s each on 16 vCPUs (AMD EPYC, Intel Xeon).", "r²SCAN relaxation of the superlattice (120 atoms): 375 s on 16 vCPUs (Intel Xeon)."]}